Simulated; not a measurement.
{"material": "amorphous As₁₁Ge₅Se₈₄", "family": "selector and phase-change alloys", "design": {"base": "Se", "second": "Ge", "second_percent": 5, "third": "As", "third_percent": 11, "fourth": null, "fourth_percent": 0}, "nominal_atomic_percent": {"As": 11.0, "Ge": 5.0, "Se": 84.0}, "method": "A learned potential (a NEP) cooled 6 melts of about 100 atoms (starting temperature 1200 K) at 0.7 K/ps, under 0.3 GPa, and another, PET-MAD, annealed them. r²SCAN+rVV10 then relaxed each glass's atoms and volume at 0 K. The melts were cooled under a load, which was chosen to bring six trial glasses near their measured densities. So fast a quench leaves more disorder than a real glass has, and the composition may really crystallise or unmix. VASP then calculated the cells in r²SCAN+rVV10 at one k-point, without spin. A cell counts as relaxed if no force is over 0.15 eV/Å. A learned potential proposes how the ions follow a strain or a field, and directions in which it slides are pinned. That can leave one cell's modulus a fifth too high. The moduli are Voigt's averages, an upper bound. Neighbours are counted within 0.4 Å of the sum of their covalent radii but not across four-membered rings, and their means are over the atoms. The mean bond length averages each kind of bond's median. The formation energy is from the elements' crystals and molecules, whose runs had their own cutoff and k-meshes, with no correction. The electrons' responses are plain r²SCAN's. The spectrum is of independent electrons on a finer mesh, with the empty bands raised by HSE06's shift. Tauc's line is fitted where α is 100,000 to 400,000 per cm. The index is at 1550 nm, from that spectrum alone. The index leaves out the defects' absorption, below the Tauc gap or under 0.25 eV in r²SCAN. A nearly gapless cell's index can be a fifth from the others'.", "check_against_measurements": {"summary": "Against measurements on chalcogenide films and glasses, this method's mean error, and its root-mean-square error in a change, were: density 3% low and 4% (32 cases, and 1 with no value); Young's modulus 14% low and 20% (32 cases); index 7% high and 11% (18 cases); dielectric constant κ 4% high and 24% (8 cases, and 2 with no value); Tauc gap 22% low and 29% (27 cases). Over amorphous materials of all sorts, they were 1% high and 2% for 50 bond lengths, and 1% high and 13% for 53 coordination numbers. Between like materials the Tauc gap did no better than predicting no change. There were too few cases to judge dielectric constant κ. No formation energy or thermal conductivity was compared.", "properties": {"density": {"bar": "met", "least_change_taken_as_resolved": "10%"}, "Young's modulus": {"bar": "missed, with an error in a change of 20%, against a bar of 13% and 44% for predicting no change", "least_change_taken_as_resolved": "22%"}, "refractive index": {"bar": "missed, with an error in a change of 11%, against a bar of 3.5% and 22% for predicting no change", "least_change_taken_as_resolved": "13%"}, "mean bond length": {"bar": "missed, with an error in a change of 2.7% among films, against a bar of 2% and 22% for predicting no change", "least_change_taken_as_resolved": "4%"}, "mean coordination number": {"bar": "missed, with an error in a change of 13% (15% among films), against a bar of 10% and 69% for predicting no change", "least_change_taken_as_resolved": "17%"}}, "failed": {"Tauc gap, between like materials": "an error in a change of 29%, against a bar of 9% and 24% for predicting no change"}}, "remarks": ["Tauc's line is fitted to the cells' mean r²SCAN spectrum of independent electrons, raised by that much, where α is 100,000 to 400,000 cm⁻¹."], "density_g_per_cm3": {"mean": 4.284, "standard_error": 0.023, "cells": 6}, "youngs_modulus_gpa": {"mean": 13.182, "standard_error": 0.788, "cells": 6}, "refractive_index": {"mean": 2.714, "standard_error": 0.015, "cells": 4}, "static_dielectric_constant": {"mean": 9.946, "standard_error": 0.272, "cells": 4}, "tauc_gap_ev": {"mean": 1.451, "standard_error": 0.035, "cells": 4}, "mean_coordination": {"mean": 2.213, "standard_error": 0.004, "cells": 6}, "mean_bond_length_angstrom": {"mean": 2.385, "standard_error": 0.001, "cells": 6}, "formation_energy_ev_per_atom": {"mean": 0.015, "standard_error": 0.003, "cells": 6}, "reuss_lower_bound_on_youngs_modulus_gpa": 10.773, "neighbours": {"As": {"Se": {"number": 3.0, "median_distance_angstrom": 2.43}}, "Ge": {"Se": {"number": 4.0, "median_distance_angstrom": 2.386}}, "Se": {"As": {"number": 0.392, "median_distance_angstrom": 2.43}, "Ge": {"number": 0.238, "median_distance_angstrom": 2.386}, "Se": {"number": 1.374, "median_distance_angstrom": 2.359}}}, "spectrum": {"note": "Near and below the gap it includes the defect states that so fast a quench leaves.", "photon_energy_ev": [0.5, 1.0, 1.5, 2.0, 2.5, 3.0, 3.5, 4.0, 4.5], "epsilon_2": [0.0, 0.466, 0.563, 1.722, 4.619, 6.564, 8.009, 8.572, 8.02]}, "notes_on_the_results": {"remarks": ["HSE06's highest filled and lowest empty levels at Γ, which may be a defect's, lie 0.67, 0.72, 1.67, 1.73 eV apart in the cells. It puts the six levels on each side of the gap 0.56 eV further apart, on average, than r²SCAN does.", "The cells' own indices are 2.697, 2.690, 2.711, 2.756, and those cells' mean density is 4.292 g/cm³."]}, "run_times": ["melt and quench on a learned NEP in LAMMPS, and an anneal on PET-MAD-S 1.6, 6 runs (97 to 104 atoms): 805 to 894 s each on 4 vCPUs (AMD EPYC).", "r²SCAN+rVV10 relaxation in VASP, 6 runs (97 to 104 atoms): 435 to 1,487 s each on 16 vCPUs (AMD EPYC, Intel Xeon).", "r²SCAN response to a field in VASP, 4 runs (97 to 104 atoms): 1,199 to 3,640 s each on 16 vCPUs (AMD EPYC, Intel Xeon).", "r²SCAN+rVV10 force constants in VASP, 4 runs (97 to 104 atoms): 363 to 674 s each on 16 vCPUs (AMD EPYC, Intel Xeon).", "r²SCAN+rVV10 elastic constants in VASP, 6 runs (97 to 104 atoms): 685 to 1,246 s each on 16 vCPUs (AMD EPYC, Intel Xeon).", "HSE06 levels in VASP, 4 runs (97 to 104 atoms): 253 to 262 s each on 16 vCPUs (AMD EPYC, Intel Xeon).", "r²SCAN optical spectrum in VASP, 4 runs (97 to 104 atoms): 484 to 869 s each on 16 vCPUs (AMD EPYC, Intel Xeon)."]}